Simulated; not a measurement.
{"formula": "Rb2Pd3S4", "space_group": "Fmmm", "property": "Seebeck coefficient against doping and temperature", "of": {"carriers": "electrons"}, "method": {"name": "Boltzmann equation at a constant relaxation time, on HSE06's bands with spin–orbit coupling, as our own script fitted them to its levels and r²SCAN's", "program": "The DFT code and BoltzTraP2 26.3.1", "known_error": "In our only tests with gaps over 1 eV in r²SCAN, on three oxides and TiCoSb, whose gaps reach 2.2 eV, it fell short of all 14 measured coefficients, typically by a third."}, "notes": ["BoltzTraP2 interpolated the bands from 297 k-points that symmetry leaves distinct, and misses further points near the edges by about 1 meV.", "Each mass is that of one parabolic band with as many electrons and the same conductivity or Seebeck coefficient.", "The values without an axis are for grains of all orientations side by side.", "While one sign of carrier conducts, the coefficient depends on how the relaxation time changes with energy, and not on its length. The second set of values has scattering in proportion to the density of states, which in doped crystals missed measurements by more, nearly always falling short, and sometimes had the wrong sign.", "The highest power factor is sought among the dopings of 10¹⁷ to 10²¹ per cm³ that give the coefficient the carriers' own sign, and leave the Fermi level within 0.5 eV of the gap.", "Doping only moves the Fermi level in the static crystal's bands, which is crude at 10²¹ per cm³. Phonon drag and polarons are left out, and whether the crystal can be so doped or so heated isn't calculated.", "The remaining notes are on the crystal's structure and ground state.", "The gap in r²SCAN is typically 20 to 30% too narrow, by our tests."], "structure": {"cell": {"a": 6.27, "b": 10.602, "c": 13.542}, "sites": [["Rb", "8i", 0, 0, 0.3412], ["Pd", "4a", 0, 0, 0], ["Pd", "8e", 0.25, 0.25, 0], ["S", "16m", 0, 0.168, 0.1135]], "relaxed_in": "r²SCAN", "starting_structure": "a calculated one from the Materials Project"}, "values": {"net_doping_per_cm3": [1e+18, 1e+19, 1e+20, 1e+21], "seebeck_coefficient_microvolt_per_K": {"300 K": [-608, -411, -228, -82], "600 K": [-706, -508, -312, -125], "900 K": [-743, -544, -347, -150]}, "seebeck_coefficient_with_scattering_by_density_of_states_microvolt_per_K": {"300 K": [-517, -320, -142, -67], "600 K": [-639, -442, -251, -96], "900 K": [-696, -498, -302, -118]}, "seebeck_coefficient_by_axis_microvolt_per_K": {"a": {"300 K": [-584, -387, -205, -71], "600 K": [-686, -488, -294, -115], "900 K": [-731, -532, -335, -143]}, "b": {"300 K": [-658, -461, -271, -92], "600 K": [-732, -533, -335, -135], "900 K": [-759, -560, -362, -160]}, "c": {"300 K": [-614, -417, -234, -85], "600 K": [-710, -512, -316, -125], "900 K": [-743, -544, -346, -147]}}, "conductivity_over_relaxation_time_1e18_per_ohm_m_s": {"300 K": [0.029, 0.29, 2.9, 25], "600 K": [0.026, 0.26, 2.5, 23], "900 K": [0.022, 0.22, 2.1, 19]}, "conductivity_over_relaxation_time_by_axis_1e18_per_ohm_m_s": {"a": {"300 K": [0.045, 0.44, 4.1, 28], "600 K": [0.032, 0.32, 3.1, 25], "900 K": [0.025, 0.25, 2.5, 21]}, "b": {"300 K": [0.018, 0.18, 2.0, 24], "600 K": [0.021, 0.21, 2.2, 22], "900 K": [0.02, 0.2, 2.0, 19]}, "c": {"300 K": [0.026, 0.26, 2.5, 24], "600 K": [0.023, 0.23, 2.3, 22], "900 K": [0.02, 0.2, 2.0, 18]}}, "fermi_level_above_the_conduction_band_bottom_eV": {"300 K": [-0.11, -0.05, 0.02, 0.13], "600 K": [-0.29, -0.17, -0.05, 0.11], "900 K": [-0.49, -0.32, -0.13, 0.08]}, "conductivity_mass_in_electron_masses": {"300 K": [0.96, 0.96, 0.99, 1.1], "600 K": [1.1, 1.1, 1.1, 1.2], "900 K": [1.3, 1.3, 1.3, 1.5]}, "seebeck_mass_in_electron_masses": {"300 K": [2.4, 2.4, 2.6, 2.9], "600 K": [2.6, 2.6, 2.6, 2.4], "900 K": [2.3, 2.3, 2.3, 2.0]}, "highest_power_factor_over_relaxation_time_1e10_W_per_m_K2_s": {"300 K": 21, "600 K": 40, "900 K": 46}, "doping_at_that_power_factor_per_cm3": {"300 K": 5e+20, "600 K": 6e+20, "900 K": 7e+20}, "seebeck_coefficient_at_that_power_factor_microvolt_per_K": {"300 K": -130, "600 K": -171, "900 K": -186}, "gap_of_these_bands_eV": 2.2}, "ground_state": {"method": "r²SCAN", "program": "dft", "energy_above_hull_meV_per_atom": 0, "magnetic_order": "none"}, "notes_on_the_results": {"notes": ["The bands are r²SCAN's, corrected by a fit to HSE06's own levels at 50 k-points. Near the edges the fit misses a point that is left out of it by about 11 meV, on average.", "The bands have a gap of 2.20 eV, against a gap of 1.35 eV in r²SCAN with spin–orbit coupling.", "Within 0.3 eV of their bottom, the conduction bands have minima at a point near k = (0.4, 0.01, 0.99) (2 valleys) and at a point near k = (0, 0.67, 1) (2 valleys, 0.05 eV higher). Here k is in the reciprocal axes of the conventional cell. Near the valence band's top the fit misses one of HSE06's own levels by 32 meV. Valleys with a barrier of under 15 meV between them count as one."]}, "run_times": {"this_property": ["r²SCAN+SOC single point with band energies, 7 runs (9 atoms, 45 k-points): from 7 s (bands at 8 k-points) to 33 s (bands at 88 k-points) on 16 vCPUs (AMD EPYC), summing to 1.9 min.", "Gaussian-process model of a hybrid's correction to the bands, 4 runs: 1 to 2 s each on 4 vCPUs (Intel Xeon), summing to 7 s.", "HSE06+SOC single point with band energies, 3 runs (9 atoms, 3×3×3 k-mesh, light settings): from 64 s (bands at 12 k-points) to 72 s (bands at 18 k-points) on 16 vCPUs (AMD EPYC), summing to 3.4 min.", "BoltzTraP2, band interpolation and Boltzmann transport (9 atoms, 9 bands, 297 irreducible k-points): 5 s on 4 vCPUs (Intel Xeon).", "BoltzTraP2, band interpolation and search for valleys (9 atoms, 9 bands, 297 irreducible k-points): 2 s on 4 vCPUs (Intel Xeon).", "Together these used 87 vCPU-minutes."]}}